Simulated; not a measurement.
{"material": "amorphous As₁₈Se₈₂", "family": "selector and phase-change alloys", "design": {"base": "Se", "second": "As", "second_percent": 18, "third": null, "third_percent": 0, "fourth": null, "fourth_percent": 0}, "nominal_atomic_percent": {"As": 18.0, "Se": 82.0}, "method": "A learned potential (a NEP) cooled 6 melts of about 100 atoms (starting temperature 1200 K) at 0.7 K/ps, under 0.3 GPa, and another, PET-MAD, annealed them. r²SCAN+rVV10 then relaxed each glass's atoms and volume at 0 K. The melts were cooled under a load, which was chosen to bring six trial glasses near their measured densities. So fast a quench leaves more disorder than a real glass has, and the composition may really crystallise or unmix. VASP then calculated the cells in r²SCAN+rVV10 at one k-point, without spin. A learned potential proposes how the ions follow a strain or a field, and directions in which it slides are pinned. That can leave one cell's modulus a fifth too high. The moduli are Voigt's averages, an upper bound. Neighbours are counted within 0.4 Å of the sum of their covalent radii but not across four-membered rings, and their means are over the atoms. The mean bond length averages each kind of bond's median. The formation energy is from the elements' crystals and molecules, with no correction. The electrons' responses are plain r²SCAN's. The spectrum is of independent electrons on a finer mesh, with the empty bands raised by HSE06's shift. Tauc's line is fitted where α is 100,000 to 400,000 per cm. The index is at 1550 nm, from that spectrum alone. The index leaves out the defects' absorption, below the Tauc gap or under 0.25 eV in r²SCAN. A nearly gapless cell's index can be a fifth from the others'.", "check_against_measurements": {"summary": "Against measurements on chalcogenide films and glasses, this method's mean error, and its root-mean-square error in a change, were: density 3% low and 4% (32 cases, and 1 with no value); Young's modulus 14% low and 20% (32 cases); index 7% high and 11% (18 cases); dielectric constant κ 4% high and 24% (8 cases, and 2 with no value); Tauc gap 22% low and 29% (27 cases). Over amorphous materials of all sorts, they were 1% high and 2% for 50 bond lengths, and 1% high and 13% for 53 coordination numbers. Between like materials the Tauc gap did no better than predicting no change. There were too few cases to judge dielectric constant κ. No formation energy or thermal conductivity was compared.", "properties": {"density": {"bar": "met", "least_change_taken_as_resolved": "10%"}, "Young's modulus": {"bar": "missed, with an error in a change of 20%, against a bar of 13% and 44% for predicting no change", "least_change_taken_as_resolved": "22%"}, "refractive index": {"bar": "missed, with an error in a change of 11%, against a bar of 3.5% and 22% for predicting no change", "least_change_taken_as_resolved": "13%"}, "mean bond length": {"bar": "missed, with an error in a change of 2.7% among films, against a bar of 2% and 22% for predicting no change", "least_change_taken_as_resolved": "4%"}, "mean coordination number": {"bar": "missed, with an error in a change of 13% (15% among films), against a bar of 10% and 69% for predicting no change", "least_change_taken_as_resolved": "17%"}}, "failed": {"Tauc gap, between like materials": "an error in a change of 29%, against a bar of 9% and 24% for predicting no change"}}, "remarks": ["Tauc's line is fitted to the cells' mean r²SCAN spectrum of independent electrons, raised by that much, where α is 100,000 to 400,000 cm⁻¹."], "density_g_per_cm3": {"mean": 4.278, "standard_error": 0.014, "cells": 6}, "youngs_modulus_gpa": {"mean": 12.744, "standard_error": 0.385, "cells": 6}, "refractive_index": {"mean": 2.731, "standard_error": 0.038, "cells": 4}, "static_dielectric_constant": {"mean": 9.629, "standard_error": 0.716, "cells": 4}, "tauc_gap_ev": {"mean": 1.51, "standard_error": 0.043, "cells": 4}, "mean_coordination": {"mean": 2.173, "standard_error": 0.004, "cells": 6}, "mean_bond_length_angstrom": {"mean": 2.391, "standard_error": 0.001, "cells": 6}, "formation_energy_ev_per_atom": {"mean": 0.041, "standard_error": 0.003, "cells": 6}, "neighbours": {"As": {"Se": {"number": 2.981, "median_distance_angstrom": 2.425}}, "Se": {"As": {"number": 0.654, "median_distance_angstrom": 2.425}, "Se": {"number": 1.341, "median_distance_angstrom": 2.358}}}, "spectrum": {"note": "Near and below the gap it includes the defect states that so fast a quench leaves.", "photon_energy_ev": [0.5, 1.0, 1.5, 2.0, 2.5, 3.0, 3.5, 4.0, 4.5], "epsilon_2": [0.0, 0.153, 0.467, 1.496, 4.709, 7.046, 8.301, 8.714, 8.448]}, "notes_on_the_results": {"remarks": ["HSE06's highest filled and lowest empty levels at Γ, which may be a defect's, lie 1.58, 1.94, 1.19, 0.93 eV apart in the cells. It puts the six levels on each side of the gap 0.57 eV further apart, on average, than r²SCAN does.", "The cells' own indices are 2.737, 2.634, 2.823, 2.728, and those cells' mean density is 4.276 g/cm³."]}, "run_times": ["melt and quench on a learned NEP in LAMMPS, and an anneal on PET-MAD-S 1.6, 6 runs (100 atoms): 701 to 837 s each on 4 vCPUs (Intel Xeon).", "r²SCAN+rVV10 relaxation in VASP, 6 runs (100 atoms): 548 to 2,835 s each on 16 vCPUs (AMD EPYC, Intel Xeon).", "r²SCAN response to a field in VASP, 4 runs (100 atoms): 1,066 to 1,596 s each on 16 vCPUs (Intel Xeon).", "r²SCAN+rVV10 force constants in VASP, 4 runs (100 atoms): 445 to 817 s each on 16 vCPUs (AMD EPYC, Intel Xeon).", "r²SCAN+rVV10 elastic constants in VASP, 6 runs (100 atoms): 660 to 1,261 s each on 16 vCPUs (AMD EPYC, Intel Xeon).", "HSE06 levels in VASP, 4 runs (100 atoms): 152 to 250 s each on 16 vCPUs (AMD EPYC, Intel Xeon).", "r²SCAN optical spectrum in VASP, 4 runs (100 atoms): 513 to 660 s each on 16 vCPUs (AMD EPYC, Intel Xeon)."]}